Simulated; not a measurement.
{"formula": "GaAl3Sb4", "space_group": "P-43m", "property": "phonon spectrum", "method": {"name": "harmonic phonons by finite displacements in r²SCAN+rVV10", "program": "The DFT code for the forces and phonopy 4.13 for the interpolation, with our own scripts for the force constants and sums", "known_error": "In our tests of r²SCAN on insulators without moments, the highest optical frequency at Γ, without any longitudinal shift, was typically 1.3% from the measured one (91 crystals) and the entropy at 298 K 1.2% (62), with nine in ten within about 6 and 4%, but one soft polar mode was 30% too low."}, "notes": ["The force constants are from frozen waves at 5 distinct wavevectors, on a superlattice that is at least 17 Å across.", "The LO–TO splitting is from Born charges and ε∞ found by perturbation theory with r²SCAN.", "The optical frequencies at Γ are without the shift of the longitudinal modes.", "The sums over the modes are given whether or not the crystal survives to each temperature, and leave out anharmonicity and thermal expansion.", "An instability between the calculated wavevectors could be missed, as could a weak one to a uniform strain.", "The Debye temperature is that of a Debye spectrum with the same mean frequency, and can lie far from the usual one, which rests on the sound waves.", "The dispersion's lines are in the reciprocal axes of the conventional cell, and run from Γ up to the wave that doubles the primitive cell. A point with * is interpolated, which is least sure for the lowest branches, and can make a real mode imaginary. At ζ = 0 the longitudinal modes have their shift for that direction.", "The values leave out spin–orbit coupling.", "The remaining notes are on the crystal's structure and ground state.", "Without spin–orbit coupling, a narrow gap in r²SCAN+rVV10 of a compound of Sb, Te, Hg or Tl can be too wide as well as too narrow.", "With spin–orbit coupling a gap in r²SCAN+rVV10 is usually too narrow, so it needn't be nearer the real one than the gap without."], "structure": {"cell": {"a": 6.146}, "sites": [["Ga", "1a", 0, 0, 0], ["Al", "3c", 0, 0.5, 0.5], ["Sb", "4e", 0.2494, 0.2494, 0.2494]], "relaxed_in": "r²SCAN+rVV10", "starting_structure": "an ordered model of a disordered alloy, made by putting other elements into a structure from the Materials Project or the Crystallography Open Database and relaxing it with the learned potential PET-OMat"}, "values": {"has_imaginary_modes": false, "highest_frequency_cm-1": 341, "optical_frequencies_at_gamma_cm-1": [62, 62, 62, 70, 70, 70, 154, 159, 159, 207, 207, 207, 295, 295, 295, 313, 313, 313, 336, 336, 336], "highest_longitudinal_frequency_at_gamma_cm-1": 341, "frequencies_at_zone_boundary_cm-1": {"R": [46, 46, 46, 51, 51, 53, 53, 53, 150, 155, 155, 155, 208, 208, 208, 310, 310, 310, 312, 312, 322, 322, 322, 331], "X": [56, 56, 61, 61, 83, 92, 92, 95, 108, 112, 139, 142, 199, 199, 214, 296, 301, 301, 302, 302, 305, 305, 322, 340], "M": [59, 59, 62, 65, 80, 92, 92, 92, 126, 129, 129, 129, 200, 200, 214, 302, 303, 303, 303, 304, 305, 316, 316, 318]}, "dispersion_cm-1": {"(ζ, 0, 0)": {"ζ = 0": [0, 0, 0, 62, 62, 62, 70, 70, 70, 154, 159, 159, 207, 207, 209, 295, 295, 295, 313, 313, 321, 336, 336, 341], "ζ = 1/8*": [18, 18, 30, 64, 64, 65, 72, 72, 73, 151, 156, 157, 206, 206, 210, 295, 295, 295, 312, 312, 321, 333, 333, 341], "ζ = 1/4*": [34, 34, 59, 65, 65, 73, 80, 80, 81, 143, 150, 152, 203, 203, 212, 295, 295, 296, 308, 308, 322, 324, 324, 340], "ζ = 3/8*": [48, 48, 64, 64, 78, 88, 88, 88, 90, 129, 143, 146, 201, 201, 213, 296, 296, 296, 304, 304, 313, 313, 322, 340], "ζ = 1/2": [56, 56, 61, 61, 83, 92, 92, 95, 108, 112, 139, 142, 199, 199, 214, 296, 301, 301, 302, 302, 305, 305, 322, 340]}, "(ζ, ζ, 0)": {"ζ = 0": [0, 0, 0, 62, 62, 62, 70, 70, 70, 154, 159, 159, 207, 207, 209, 295, 295, 295, 313, 313, 321, 336, 336, 341], "ζ = 1/8*": [19, 27, 45, 64, 66, 68, 72, 74, 79, 149, 154, 155, 205, 206, 210, 295, 295, 295, 311, 312, 319, 330, 332, 338], "ζ = 1/4*": [36, 53, 68, 72, 74, 77, 81, 84, 94, 136, 141, 146, 202, 203, 211, 293, 296, 299, 309, 309, 312, 320, 323, 330], "ζ = 3/8*": [50, 67, 67, 73, 73, 83, 88, 97, 111, 128, 131, 139, 201, 201, 212, 295, 298, 305, 306, 309, 312, 313, 316, 320], "ζ = 1/2": [59, 59, 62, 65, 80, 92, 92, 92, 126, 129, 129, 129, 200, 200, 214, 302, 303, 303, 303, 304, 305, 316, 316, 318]}, "(ζ, ζ, ζ)": {"ζ = 0": [0, 0, 0, 62, 62, 62, 70, 70, 70, 154, 159, 159, 207, 207, 209, 295, 295, 295, 313, 313, 321, 336, 336, 341], "ζ = 1/8*": [25, 25, 57, 65, 65, 70, 73, 80, 80, 146, 152, 152, 205, 205, 210, 295, 295, 296, 311, 311, 318, 330, 330, 336], "ζ = 1/4": [42, 42, 62, 62, 68, 82, 93, 93, 108, 136, 141, 141, 203, 203, 210, 299, 299, 299, 309, 309, 314, 318, 318, 329], "ζ = 3/8*": [48, 48, 54, 54, 59, 63, 71, 71, 140, 146, 149, 149, 206, 206, 209, 306, 309, 309, 310, 310, 316, 316, 321, 326], "ζ = 1/2": [46, 46, 46, 51, 51, 53, 53, 53, 150, 155, 155, 155, 208, 208, 208, 310, 310, 310, 312, 312, 322, 322, 322, 331]}}, "density_of_states": {"bin_width_cm-1": 20, "percent_of_modes": [0, 1, 8, 16, 9, 2, 7, 7, 0, 0, 12, 0, 0, 0, 7, 25, 6, 0]}, "mean_frequency_cm-1": 187, "mean_frequency_by_element_cm-1": {"Ga": 161, "Al": 280, "Sb": 123}, "debye_temperature_of_the_mean_frequency_K": 358, "widest_gap_cm-1": 79, "branch_groups": [{"branches": 12, "range_cm-1": [0, 159], "kinetic_energy_percent": {"Sb": 82}}, {"branches": 3, "range_cm-1": [199, 214], "kinetic_energy_percent": {"Ga": 66, "Sb": 33}}, {"branches": 9, "range_cm-1": [293, 341], "kinetic_energy_percent": {"Al": 87, "Sb": 13}}], "zero_point_energy_meV_per_atom": 34.7, "vibrational_free_energy_meV_per_atom": {"50 K": 34, "100 K": 29, "200 K": 10, "298 K": -20, "600 K": -154, "1000 K": -391}, "vibrational_entropy_J_per_K_mol_atoms": {"50 K": 4.8, "100 K": 12.5, "200 K": 24.9, "298 K": 33.7, "600 K": 50.3, "1000 K": 62.9}, "isochoric_heat_capacity_J_per_K_mol_atoms": {"50 K": 7.9, "100 K": 14.5, "200 K": 20.9, "298 K": 22.9, "600 K": 24.4, "1000 K": 24.7}, "isochoric_specific_heat_at_298_K_J_per_g_K": 0.287, "mean_on_site_force_constant_N_per_m": {"Ga": 125, "Al": 135, "Sb": 149}, "rms_displacement_along_one_axis_at_298_K_Å": {"Ga": 0.107, "Al": 0.105, "Sb": 0.098}, "rms_displacement_along_one_axis_at_0_K_Å": {"Ga": 0.045, "Al": 0.054, "Sb": 0.039}}, "ground_state": {"method": "r²SCAN+rVV10", "program": "dft", "energy_above_hull_meV_per_atom": 2, "magnetic_order": "none"}, "notes_on_the_results": {"notes": ["The zone's boundary is listed only where a wave doubles the cell. The softest mode there has 68% of its kinetic energy on Sb and 27% on Ga. Ga moves furthest."]}, "run_times": {"this_property": ["r²SCAN+rVV10 single point (8 atoms, 256 k-points): 13 s on 4 vCPUs (AMD EPYC).", "r²SCAN+rVV10 single point, 20 runs: from 12 s (8 atoms, 256 k-points) to 63 s (32 atoms, 64 k-points) on 16 vCPUs (AMD EPYC), summing to 9.8 min.", "r²SCAN DFPT permittivity and Born charges with their ground state (8 atoms, 5×5×5 k-mesh, 7×7×7 k-mesh for the density and further k-points of its own for the field's response): 25 s on 16 vCPUs (AMD EPYC).", "phonopy, phonon spectrum and thermal properties from given force constants (8 atoms): 2 s on 4 vCPUs (AMD EPYC).", "phonopy, phonon density of states from given force constants (8 atoms): 1 s on 4 vCPUs (AMD EPYC).", "phonopy, phonon dispersion from given force constants (8 atoms): 2 s on 4 vCPUs (AMD EPYC).", "Together these used 2.8 vCPU-hours."]}}